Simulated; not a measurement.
{"formula": "LaSiBO5", "space_group": "P3_1", "property": "point defect", "of": {"defect": "P on Si's site"}, "method": {"name": "HSE06 supercell at one k-point, with the atoms held where r²SCAN left them after a search in PBEsol, and corrected for its size", "program": "VASP 6.6.1, with our DFT code for the band gap and the permittivities, and pydefect 0.10.1 for the correction"}, "notes": ["Charges from +1 to −3 were calculated, in a supercell of 72 atoms whose images lie 9.6 Å apart. There, at one mean-value k-point, away from Γ, VASP relaxed 19 defect structures with PBEsol, and then, with r²SCAN, the best at each charge that the defect held. A relaxation stops, often at its first step in the second functional, once it is predicted to gain under 4 meV more in the first or 8 meV in the second, and that gain is counted. One that runs out of steps may have up to 50 meV left. The size correction (after Kumagai and Oba) uses a static permittivity of 10.4 to 11.8 by axis.", "Only the nearest neighbours are listed, so longer bonds may be left out.", "The remaining notes are on the crystal's structure and ground state.", "The gap in r²SCAN is typically 20 to 30% too narrow, by our tests."], "caution": "Some of these results are doubtful; see the notes after them.", "structure": {"cell": {"a": 6.89, "c": 6.738}, "sites": [["La", "3a", -0.0008, 0.4093, 0], ["Si", "3a", -0.002, 0.4135, 0.5016], ["B", "3a", 0.1011, 0.1133, 0.3123], ["O", "3a", -0.0513, 0.9476, 0.4518], ["O", "3a", 0.1348, 0.6068, 0.6611], ["O", "3a", 0.1532, 0.3465, 0.361], ["O", "3a", 0.3324, 0.1414, 0.3137], ["O", "3a", 0.5458, 0.3987, 0.6716]], "relaxed_in": "r²SCAN", "starting_structure": "a measured one from the Crystallography Open Database"}, "values": {"host_band_gap_eV": 7.18, "stable_charges": [1, -1, -3], "transition_levels": [{"charges": "+1/-1", "above_valence_band_eV": 4.87, "below_conduction_band_eV": 2.3}, {"charges": "-1/-3", "above_valence_band_eV": 5.93, "below_conduction_band_eV": 1.25}]}, "ground_state": {"method": "r²SCAN", "program": "our DFT code", "energy_above_hull_meV_per_atom": 0, "magnetic_order": "none"}, "notes_on_the_results": {"notes": ["VASP then ran HSE06 on five of the defect's structures and on the perfect cell, with the atoms held. Those are the states that were stable in r²SCAN or might become so, and the hybrid hasn't tested any other charge. The valence-band top is the perfect cell's highest level, moved by r²SCAN's step from its k-point to the true top, and the gap of 7.2 eV is HSE06's by our DFT code.", "As the Fermi level rises through the gap, the defect's charge goes from +1 to −1, then −3. (+1/−1) lies 4.87 eV above the valence-band top and 2.30 eV below the conduction-band bottom. It takes more than one electron at once (negative U), and there the charge 0 lies 0.98 eV higher. (−1/−3) lies 5.93 eV above the valence-band top and 1.25 eV below the conduction-band bottom. It takes more than one electron at once (negative U), and there the charge −2 lies 0.39 eV higher.", "Counting from the valence-band top, the study from r²SCAN's energies, in the same gap, has (+1/−1) at 4.80 eV; (−1/−3) at 5.82 eV.", "At a charge of +1, it has 4 O at 1.51 to 1.57 Å, where Si had 4 O at 1.60 to 1.66 Å. At a charge of −1, it has 3 O at 1.59 to 1.71 Å, where Si had 4 O at 1.60 to 1.66 Å (of which 1 O is now 2.42 Å away), and lies 0.4 Å off the site, and 2 O atoms have moved 0.7 Å off their sites. At a charge of −3, it has 2 O at 1.64 to 1.78 Å, where Si had 4 O at 1.60 to 1.66 Å (of which 2 O are now 2.70 Å away), and lies 0.6 Å off the site, and one O atom has moved 1.5 Å away from the defect's site.", "Much of the conduction-band bottom lies on La, whose 4f levels r²SCAN misplaces, so the defect's levels are less sure than usual.", "HSE06 often makes so wide a gap too narrow, by a few tenths of an eV or, in the widest, by over 2 eV, so levels may lie further from one edge or both than is given, and one just inside the true gap may be missed.", "The remaining notes are on the crystal's structure and ground state.", "The crystal's relaxation moved far from the starting structure."], "on_the_method": {"known_error": "Twenty donors' levels were 0.13 eV from measured ones on average, but the eight deeper than 0.1 eV were 0.3 off and the worst 1.2."}}, "run_times": {"this_property": ["Our DFT code, r²SCAN single point (24 atoms, 4×4×4 k-mesh): 14 s on 4 vCPUs (AMD EPYC).", "Our DFT code, HSE06 single point with band energies (24 atoms, 18 k-points, bands at 6 k-points): 1.7 min on 16 vCPUs (AMD EPYC).", "Our DFT code, r²SCAN single point with band energies (24 atoms, 81 k-points, bands at 4 k-points): 20 s on 4 vCPUs (AMD EPYC).", "Our DFT code, r²SCAN DFPT Γ-point phonons, permittivity and Born charges with their ground state (24 atoms, 4×4×4 k-mesh, further k-points of its own for the field's response): 64 s on 16 vCPUs (AMD EPYC).", "pydefect, finite-size charge corrections, 24 runs: 2 to 3 s each on 4 vCPUs, summing to 55 s.", "Its runs, timed or not, include those on the perfect crystal, and the semilocal search for the defect's structures."]}}